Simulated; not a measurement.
{"formula": "RbK4H5", "space_group": "C2/m", "property": "effective masses", "method": {"name": "r²SCAN without spin–orbit coupling or phonons, as the bare bands' conductivity masses, averaged over each edge's carriers at 300 K", "program": "The DFT code and BoltzTraP2 26.3.1", "known_error": "In our tests against HSE06 with spin–orbit coupling, r²SCAN's mean masses were 8% off for the electrons of 12 semiconductors and 13% off for the holes of nine, which were mostly too light."}, "notes": ["A carrier's mass is the harmonic mean over directions.", "The distance to the next band is the least at one k-point, among the states within 0.1 eV of the edge.", "Coordinates of k are in the reciprocal axes of the conventional cell.", "The remaining notes are on the crystal's structure and ground state.", "The gap in r²SCAN is typically 20 to 30% too narrow, by our tests."], "structure": {"cell": {"a": 13.44, "b": 4.047, "c": 9.935, "beta": 119.48}, "sites": [["Rb", "2a", 0, 0, 0], ["K", "4i", 0.1994, 0, 0.7974], ["K", "4i", 0.3998, 0, 0.5968], ["H", "2c", 0, 0, 0.5], ["H", "4i", 0.203, 0, 0.3066], ["H", "4i", 0.3954, 0, 0.106]], "relaxed_in": "r²SCAN", "starting_structure": "a calculated one from the Alexandria database"}, "values": {"electron_mass_mₑ": 0.53, "electron_masses_by_direction_mₑ": {"along b": 0.5, "at 12° from [101]": 0.53, "at 8° from [10−1]": 0.56}, "electron_density_of_states_mass_mₑ": 1.3, "effective_density_of_conduction_states_at_300_K_per_cm3": 3.6e+19, "conduction_bottom_at": "zone-boundary point k = (0.5, 0.5, −0.5)", "distance_to_the_next_conduction_band_eV": 0.86, "hole_mass_mₑ": 1.8, "hole_masses_by_direction_mₑ": {"at 6° from a": 1.5, "along b": 1.8, "at 6° from the normal to the ab plane": 2.3}, "hole_density_of_states_mass_mₑ": 5.5, "effective_density_of_valence_states_at_300_K_per_cm3": 3.3e+20, "valence_top_at": "zone-boundary point k = (0, 0, 0.5)", "distance_to_the_next_valence_band_eV": 0.02}, "ground_state": {"method": "r²SCAN", "program": "dft", "energy_above_hull_meV_per_atom": 3, "magnetic_order": "none"}, "notes_on_the_results": {"notes": ["The conduction band comes within 0.02 eV of its bottom at the zone-boundary point k = (0, 0, 0.5) too."]}, "run_times": {"this_property": ["r²SCAN single point with band energies, 2 runs (10 atoms, 48 k-points): 8 s (bands at 47 k-points) and 9 s (bands at 69 k-points) on 4 vCPUs (AMD EPYC).", "r²SCAN single point with band energies, 4 runs (10 atoms, 48 k-points): from 8 s (bands at 266 k-points) to 9 s (bands at 320 k-points) on 16 vCPUs (AMD EPYC), summing to 34 s.", "BoltzTraP2, band interpolation and Boltzmann transport (10 atoms, 6 bands, 616 irreducible k-points): 29 s on 4 vCPUs (Intel Xeon).", "Together these used 12 vCPU-minutes."]}}